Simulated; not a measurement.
{"formula": "RaVSi2O7", "space_group": "I4/mmm", "property": "refractive index and optical absorption", "method": {"name": "r²SCAN+U by independent particles, moved to HSE06's gap, without excitons, local fields, phonons or spin–orbit coupling", "program": "dft", "known_error": "We have no test on magnets, and in our tests on 54 other crystals with direct gaps over 1.2 eV, it missed the refractive index measured below the gap by 3% on average."}, "notes": ["In a magnet one shift for all transitions is crude, and those within an ion's own shell, which colour many such crystals, are missing.", "The onsets share the error of HSE06's gap. In our tests on seven magnetic oxides of Ti or V, HSE06's gap was 0.9 to 2.2 eV wider than the measured one.", "Coordinates of k are in the reciprocal axes of the conventional cell.", "The remaining notes are on the crystal's structure and ground state.", "Nearly all the compounds of Ra from which the hull is built are copies of like elements' compounds, so a missing competing phase is likelier than usual.", "r²SCAN+U can choose the wrong magnetic order, or give one to a crystal that really has none.", "A U can give moments to a compound with one d electron that really has none, as it does the metal SrVO₃, and VO₂, whose ions really pair."], "caution": "Some of these results are doubtful; see the notes after them.", "structure": {"cell": {"a": 7.107, "c": 11.582}, "sites": [["Ra", "4d", 0, 0.5, 0.25], ["V", "4e", 0, 0, 0.3421], ["Si", "8h", 0.2245, 0.2245, 0], ["O", "4e", 0, 0, 0.2034], ["O", "8i", 0.2694, 0, 0], ["O", "16m", 0.1889, 0.1889, 0.3829]], "relaxed_in": "r²SCAN+U (U = 1 eV on V)", "starting_structure": "a guess, made by putting other elements into another crystal's structure, with its cell estimated from like compounds, by learned potentials and a fit to DFT's volumes"}, "values": {"refractive_index_at_long_wavelengths": 1.75, "electronic_permittivity": 3.08, "refractive_index_at_589_nm": 1.77, "refractive_index_at_589_nm_by_polarisation": {"across c": 1.73, "along c": 1.86}, "birefringence_at_long_wavelengths": 0.114, "birefringence_at_589_nm": 0.122, "abbe_number": 54, "onset_of_direct_absorption_at_1_per_μm_eV": 5.17, "onset_above_band_gap_eV": 1.01, "onset_of_direct_absorption_at_10_per_μm_eV": 6.53, "direct_absorption_at_589_nm_per_μm": 0, "efficiency_of_an_ideal_solar_cell_0.5_μm_thick_by_direct_absorption_percent": 0.0}, "ground_state": {"method": "r²SCAN+U", "program": "dft", "energy_above_hull_meV_per_atom": 0, "magnetic_order": "antiferromagnetic"}, "notes_on_the_results": {"notes": ["Every transition is moved up by 1.66 eV, which makes the least direct gap 4.16 eV, as in HSE06. That is also its band gap.", "The transition across r²SCAN+U's least direct gap, at the zone-boundary point k = (0, 0, 1), is weak: its Kane energy 2|p|²/m is 0.01 eV, as a mean over polarisations (0.02 across c and 0.00 along c). That is summed over the 2 transitions within about 0.03 eV of the lowest. The first transition at that point whose mean Kane energy is 1 eV or more lies 2.57 eV higher.", "Direct absorption that is under 1 per μm, but can still matter in a thick piece, begins at the least direct gap of 4.16 eV.", "Some polarisation reaches 1 per μm at 4.27 eV, but from 4.33 to 5.15 eV none does, and only at 6.15 eV do they all. By axis, it is first reached at 6.04 eV across c and 4.27 eV along c. In between, the strongest absorption falls back to 0.00 per μm, at 4.49 eV.", "Up to 11 eV, the mean ε₂, smoothed by 0.1 eV, has peaks of 2.5 at 7.9 eV, 2.7 at 8.4 eV, 3.1 at 8.8 eV and 3.9 at 10.6 eV.", "A weaker band lies below the main absorption, and the onset at 1 per μm may be either's.", "The remaining notes are on the crystal's structure and ground state.", "The crystal's relaxation began in space group I4/m with 22 atoms in the primitive cell, and ended within 0.03 Å of the higher symmetry of space group I4/mmm."]}, "run_times": {"this_property": ["HSE06 single point with band energies (22 atoms, 3×3×3 k-mesh, bands at 6 k-points, spin-polarised): 1.8 min on 32 vCPUs (Intel Xeon).", "r²SCAN+U single point with independent-particle optics, 2 runs (22 atoms, 128 k-points, spin-polarised): 74 s (1 k-point for the optics, 52 empty bands) and 10 min (84 empty bands, k·p interpolation between the k-points) on 16 vCPUs (Intel Xeon).", "Together these used 4.1 vCPU-hours."]}}